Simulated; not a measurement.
{"formula": "V4AlC2S", "space_group": "P-6m2", "property": "orbital make-up of the electronic states", "method": {"name": "r²SCAN, with Löwdin's projections of the states", "program": "our DFT code", "known_error": "In our tests on 61 crystals, our DFT code and VASP agreed within 0.05 eV on a centre and 1 point on a share nine times in ten, but another choice of orbitals often changes a share by 10 to 60% of itself, and typically moves a centre by 0.1 eV, or by 0.3 for an early metal's d and 0.7 for a metal's p."}, "notes": ["Our DFT code projects the states on free atoms' orbitals, made orthogonal by Löwdin's method, and our own script averages over energy, so counts and shares are approximate.", "A shell's centre is the mean energy of the middle 80% of its filled states, over all its element's atoms, and its marks are the means around their 10% and 90% points. Its count includes its share of the bonds, so a formally empty shell has one too.", "Energies are from the Fermi level, and states are counted down to −17 eV. A shell may have gaps between its marks, so its centre is a mean and needn't be a level. Weight in a distant band can pull a mark far out, and the centre too.", "Densities of states are of both spins, and are converged to about 5%, except beside narrow peaks and in dips. Those at the Fermi level are averaged over about 0.1 eV, so beside a steep edge they take in its tail.", "The rest of the states lies in shells that aren't named, such as most elements' outer s, or in no orbital, as between the atoms. Most metals' empty p shells aren't projected on, so their neighbours' counts and shares take in part of that weight."], "structure": {"cell": {"a": 3, "c": 11.855}, "sites": [["V", "2g", 0, 0, 0.3612], ["V", "2h", "1/3", "2/3", 0.1807], ["Al", "1a", 0, 0, 0], ["C", "2i", "2/3", "1/3", 0.2668], ["S", "1d", "1/3", "2/3", 0.5]], "relaxed_in": "r²SCAN", "starting_structure": "a calculated one from the Open Quantum Materials Database"}, "values": {"filled_shells": {"V 3d": {"electrons_per_atom": 3.9, "centre_eV": -2.95, "lower_mark_eV": -7.2, "upper_mark_eV": -0.4}, "Al 3p": {"electrons_per_atom": 2.3, "centre_eV": -3.31, "lower_mark_eV": -7.1, "upper_mark_eV": -1.4}, "C 2p": {"electrons_per_atom": 3.3, "centre_eV": -4.73, "lower_mark_eV": -6.4, "upper_mark_eV": -3.6}, "S 3p": {"electrons_per_atom": 4.5, "centre_eV": -6.04, "lower_mark_eV": -8.2, "upper_mark_eV": -3.2}}, "states_at_the_fermi_level_per_eV_per_atom": 0.65, "mean_states_per_eV_per_atom_in_ranges_from_the_fermi_level": {"−1.5 to 0 eV": 0.41, "−0.3 to 0 eV": 0.57, "0 to 0.3 eV": 0.6, "0 to 1.5 eV": 1.03}, "shares_at_the_fermi_level_percent": {"V 3d": 90, "Al 3p": 3, "C 2p": 2, "S 3p": 2, "the rest": 3}, "states_at_the_fermi_level_per_eV_per_atom_of_its_element": {"V 3d": 1.16, "Al 3p": 0.14, "C 2p": 0.063, "S 3p": 0.093}}, "ground_state": {"method": "r²SCAN", "program": "our DFT code", "energy_above_hull_meV_per_atom": 94, "magnetic_order": "none"}, "notes_on_the_results": {"notes": ["Within 1.5 eV of the Fermi level the density of states, per eV and atom and averaged over about 0.1 eV, is highest (1.64) at +1.30 eV. Within 1.5 eV of the Fermi level it is lowest (0.27) at −1.05 eV."]}, "run_times": {"this_property": ["Our DFT code, r²SCAN single point with density of states (8 atoms, 588 k-points, 3,750-point k-mesh for the density of states): 41 s on 4 vCPUs (AMD EPYC)."]}}